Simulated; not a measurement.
{"formula": "MgH2P2O7", "space_group": "C2/c", "property": "band gap", "method": {"name": "HSE06, without phonons or spin–orbit coupling, but for the values that name the coupling", "program": "dft"}, "notes": ["Coordinates of k are in the reciprocal axes of the conventional cell."], "values": {"band_gap_eV": 7.94, "gap_type": "indirect", "valence_top_at": "zone-boundary point k = (0.5, 0.5, −0.5)", "conduction_bottom_at": "Γ", "least_direct_gap_eV": 7.99, "least_direct_gap_at": "Γ", "band_gap_with_spin_orbit_eV": 7.94}, "structure": {"cell": {"a": 6.915, "b": 7.722, "c": 9.248, "beta": 101.45}, "sites": [["Mg", "4a", 0, 0, 0], ["H", "8f", 0.1932, 0.2939, 0.1335], ["P", "8f", 0.1739, 0.3742, 0.6879], ["O", "4e", 0, 0.5308, 0.25], ["O", "8f", 0.0999, 0.2138, 0.6081], ["O", "8f", 0.1702, 0.1719, 0.1661], ["O", "8f", 0.2395, 0.0124, 0.894]], "relaxed_in": "r²SCAN", "starting_structure": "a guess, made by putting other elements into another crystal's structure, and relaxing or resizing it with learned potentials"}, "ground_state": {"method": "r²SCAN", "program": "dft", "energy_above_hull_meV_per_atom": 0, "band_gap_eV": 6.73, "magnetic_order": "none"}, "notes_on_the_results": {"notes": ["Spin–orbit coupling doesn't change the gap in r²SCAN on this structure, and so is taken not to change HSE06's."], "on_the_method": {"known_error": "In our tests on 19 crystals other than halides to which it gave over 6 eV, HSE06 missed the measured gap, mostly an edge of absorption, by 0.65 eV on average, and was usually too narrow."}}, "run_times": {"this_property": ["HSE06 single point with band energies (24 atoms, 30 k-points, bands at 4 k-points): 25 s on 16 vCPUs (Intel Xeon).", "r²SCAN+SOC single point with band energies (24 atoms, 45 k-points, with a search for the band edges over many further k-points): 24 s on 16 vCPUs (Intel Xeon).", "Together these used 13 vCPU-minutes.", "Of these, the runs added for a study of the band edges with spin–orbit coupling (methods run: r²SCAN+SOC) used 6.4 vCPU-minutes.", "A calculation may also rest on runs that weren't added for it."]}}